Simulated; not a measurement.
{"reaction": "GaCl(OiPr)2 → GaCl(OiPr) + OiPr", "what": "Loss of OiPr from chlorodiisopropoxogallium as a radical, in the gas", "ligands": {"OiPr": "isopropoxo"}, "about": "Each species is calculated as one uncharged molecule in vacuum, in its lowest form found, whatever its form in a real solid, liquid or vapour. Molecules are chosen to fill series, and some have never been made.", "series": ["Loss of OiPr from MCl(OiPr)2 as a radical, in the gas", "Loss of X from GaClX2 as a radical, in the gas", "Loss of OiPr from Ga(OiPr)2Z as a radical, in the gas", "Loss of OiPr from Ga(OiPr)ₙCl₃₋ₙ as a radical, in the gas"], "method": {"program": "The DFT code, in Gaussian basis sets, with all electrons and scalar relativity (X2C).", "structures": "Shapes, conformers and spins were searched with the learned potential OrbMol-v2. The lowest few of each spin were then relaxed in PBE0-D3(BJ), which also gave the harmonic vibrations. That used x2c-TZVPPall on C and H, and the energies' basis on other atoms.", "energies": "Single points on those structures, each with a search for lower electronic states, in x2c-TZVPPall (quadruple zeta from K on) with added diffuse functions, and with no counterpoise correction. Open shells are unrestricted, and so is a singlet where that lowers it. Each species has the spin that is lowest in ωB97M-V, which is the main method. ωB97M(2) is a double hybrid.", "CCSD(T)": "On restricted Hartree–Fock orbitals, in x2c-TZVPPall, plus MP2's change on going to x2c-QZVPPall with added diffuse functions. Hf to Hg instead have cc-pwCVTZ-PP and cc-pwCVQZ-PP, with core potentials. The valence is correlated, with any shells just under it, and the rest is frozen. It isn't extrapolated to a complete basis.", "thermal_terms": "An ideal gas at 1 bar, of rigid rotors with PBE0-D3(BJ)'s unscaled harmonic vibrations. The entropy of modes under about 100 cm⁻¹ is damped by Grimme's formula. Only one conformer counts, so entropies and free energies of floppy molecules are rough. All the methods share these terms, and the spin–orbit shift.", "charges_and_bond_orders": "Intrinsic charges and spin populations come from the DFT code's own form of intrinsic atomic orbitals, and bond orders are Wiberg–Mayer indices in similar orbitals.", "spin_orbit_coupling": "Only degenerate radicals' first-order lowering is counted, from their PBE0 orbitals, or for a free atom from the DFT code's built-in PBE atom."}, "check_against_measurements": "This reaction counts as unchecked, as the check had too few cases like it. On 36 measured main-group bond enthalpies (nearly all to H, halogens or alkyls, and none of them to Ga or In), ωB97M-V is off by a mean of 10 kJ/mol (3.1%), and passes the marks that were set beforehand.", "check_of_the_search": "Of 139 random reactions that were searched again, with 2.5 times the effort and other random starts, 0 of 263 species and 2 of 32 saddles came out over 4 kJ/mol lower. The largest fall in a barrier was 41 kJ/mol (13%). The reaction enthalpies moved by a mean of 0.1 kJ/mol (0.04%). That leaves out 1 whose repeat hadn't ended.", "products_less_reactants": {"enthalpy_at_298_K_kJ_per_mol": {"ωB97M-V": 366.0, "PBE0-D3(BJ)": 348.3, "r²SCAN-D4": 343.9, "ωB97M(2)": 378.9, "CCSD(T)": 386.1}, "agreement": "The 5 values agree on its sign. They span 42 kJ/mol, or 12% of ωB97M-V's.", "its_parts_kJ_per_mol": {"ωB97M-V electronic energy": 377.7, "spin–orbit shift": 0.0, "PBE0-D3(BJ) zero-point energy": -12.6, "heating to 298 K": 0.8}, "PBE0-D3(BJ)_entropy_at_298_K_J_per_mol_K": 191, "ωB97M-V_Gibbs_energy_at_1_bar_kJ_per_mol": {"298 K": 309, "500 K": 268, "700 K": 227}, "D3(BJ)_dispersion's_part_of_PBE0's_value_kJ_per_mol": 12.2}, "the_broken_bond_in_PBE0-D3(BJ)": {"ligand": "OiPr", "distances_Å": {"Ga–O": 1.763}, "bond_order": 0.84, "relaxed_force_constant_N_per_m": 381, "ligand's_intrinsic_charge_e": -0.4, "ligand's_Bader_charge_e": -0.61, "electronic_energy_to_part_the_unrelaxed_fragments_kJ_per_mol": 369, "their_relaxation_afterwards_kJ_per_mol": {"the rest": -4, "the ligand": -6}}, "ceilings_on_the_rate": {"method": "A rough ceiling, as no path was searched: the equilibrium constant, times the rate at which the two products would rejoin if every collision of hard spheres 5 Å across did so, and at most kT/h. A barrier to rejoining, a change of spin or the need to line up makes the real rate lower, perhaps by powers of ten. It's the forward rate alone, in the high-pressure limit, so a small molecule at a reactor's pressure can be far slower, and a surface far faster. The rates aren't checked against measurements, and an error of 10 kJ/mol changes one 8-fold at 300 °C. The methods share their entropies, whose error can be tenfold too, and isn't in the spread.", "200 °C": {"log10_of_the_rate_per_s": {"ωB97M-V": -20.4, "PBE0-D3(BJ)": -18.5, "r²SCAN-D4": -18.0, "ωB97M(2)": -21.9, "CCSD(T)": -22.6}, "spread_across_methods_in_powers_of_ten": 4.7, "in_ωB97M-V": {"set_by": "the products' parting", "ΔH_kJ_per_mol": 365, "log10_of_the_prefactor_of_exp(−ΔH/RT)_per_s": 19.8}}, "300 °C": {"log10_of_the_rate_per_s": {"ωB97M-V": -13.3, "PBE0-D3(BJ)": -11.7, "r²SCAN-D4": -11.3, "ωB97M(2)": -14.5, "CCSD(T)": -15.2}, "spread_across_methods_in_powers_of_ten": 3.8, "in_ωB97M-V": {"set_by": "the products' parting", "ΔH_kJ_per_mol": 363, "log10_of_the_prefactor_of_exp(−ΔH/RT)_per_s": 19.8}}, "400 °C": {"log10_of_the_rate_per_s": {"ωB97M-V": -8.4, "PBE0-D3(BJ)": -7.0, "r²SCAN-D4": -6.7, "ωB97M(2)": -9.4, "CCSD(T)": -9.9}, "spread_across_methods_in_powers_of_ten": 3.3, "in_ωB97M-V": {"set_by": "the products' parting", "ΔH_kJ_per_mol": 362, "log10_of_the_prefactor_of_exp(−ΔH/RT)_per_s": 19.7}}}, "species": [{"species": "GaCl(OiPr)2", "name": "chlorodiisopropoxogallium", "formula": "C6H14ClGaO2", "spin": "singlet", "starts_relaxed": {"by the learned potential": 36, "by DFT, until clearly higher": 3}, "in_PBE0-D3(BJ)": {"bonds_to_the_centre": [{"ligand": "Cl", "count": 1, "distances_Å": {"Ga–Cl": 2.12}, "bond_order": 0.98, "relaxed_force_constant_N_per_m": 248, "ligand's_intrinsic_charge_e": -0.31}, {"ligand": "OiPr", "count": 2, "distances_Å": {"Ga–O": 1.755}, "bond_order": 0.89, "relaxed_force_constant_N_per_m": 396, "ligand's_intrinsic_charge_e": -0.37}], "angles_degrees": {"Cl–Ga–O": [117, 120], "O–Ga–O": [123]}, "centre's_charge_e": {"intrinsic": 1.08, "Bader": 1.79}, "dipole_moment_D": 2.13, "highest_filled_level_eV": -8.0, "orbital_gap_eV": 7.0, "zero_point_energy_kJ_per_mol": 519.5, "entropy_at_298_K_J_per_mol_K": 498, "strongest_harmonic_infrared_bands_[cm⁻¹,km/mol]": [[1004, 98], [1013, 126], [1150, 163], [1169, 99], [3133, 102]], "atoms_Å": "Ga 0.000 0.000 0.000; Cl -1.290 0.984 1.365; C 0.425 -2.123 -2.461; C 0.666 -2.511 -1.016; C 2.129 -2.411 -0.632; O -0.149 -1.744 -0.136; H -0.637 -2.194 -2.703; H 0.762 -1.098 -2.642; H 0.975 -2.781 -3.137; H 0.332 -3.544 -0.866; H 2.268 -2.683 0.415; H 2.494 -1.390 -0.785; H 2.738 -3.079 -1.244; C 2.210 2.575 0.448; C 1.327 2.341 -0.760; C 1.932 2.901 -2.029; O 1.134 0.944 -0.966; H 3.174 2.079 0.311; H 2.388 3.642 0.601; H 1.742 2.183 1.354; H 0.357 2.825 -0.586; H 1.279 2.712 -2.882; H 2.897 2.430 -2.224; H 2.083 3.979 -1.941"}}, {"species": "GaCl(OiPr)", "name": "chloro(isopropoxo)gallium", "formula": "C3H7ClGaO", "spin": "doublet", "⟨S²⟩_in_ωB97M-V": 0.755, "starts_relaxed": {"by the learned potential": 32, "by DFT, until clearly higher": 3}, "in_PBE0-D3(BJ)": {"bonds_to_the_centre": [{"ligand": "Cl", "count": 1, "distances_Å": {"Ga–Cl": 2.162}, "bond_order": 1.03, "relaxed_force_constant_N_per_m": 202, "ligand's_intrinsic_charge_e": -0.31}, {"ligand": "OiPr", "count": 1, "distances_Å": {"Ga–O": 1.793}, "bond_order": 0.94, "relaxed_force_constant_N_per_m": 297, "ligand's_intrinsic_charge_e": -0.34}], "angles_degrees": {"Cl–Ga–O": [114]}, "centre's_charge_e": {"intrinsic": 0.65, "Bader": 1.14}, "centre's_intrinsic_spin_population": 0.66, "dipole_moment_D": 3.39, "highest_filled_level_eV": -6.52, "orbital_gap_eV": 2.99, "zero_point_energy_kJ_per_mol": 259.0, "entropy_at_298_K_J_per_mol_K": 389, "strongest_harmonic_infrared_bands_[cm⁻¹,km/mol]": [[382, 72], [1002, 62], [1154, 39], [1196, 80], [3112, 72]], "atoms_Å": "Ga 0.000 0.000 0.000; Cl -1.479 1.573 -0.122; C 0.761 -3.161 -0.830; C 0.047 -2.813 0.461; C 0.995 -2.751 1.642; O -0.697 -1.618 0.333; H 0.058 -3.180 -1.663; H 1.536 -2.417 -1.045; H 1.245 -4.138 -0.761; H -0.706 -3.587 0.661; H 0.456 -2.481 2.551; H 1.773 -2.001 1.463; H 1.487 -3.712 1.803"}}, {"species": "OiPr", "name": "isopropoxyl radical", "formula": "C3H7O", "smiles": "CC(C)[O]", "spin": "doublet", "⟨S²⟩_in_ωB97M-V": 0.754}], "run_times": ["search over shapes, conformers and spins, with the learned potential OrbMol-v2, 3 runs (11 to 24 atoms): 14 to 151 s each on 4 vCPUs (AMD EPYC, Intel Xeon).", "PBE0-D3(BJ) relaxations and vibrations, in the DFT code (24 atoms): 461 s on 8 vCPUs (AMD EPYC).", "single points in four functionals, with PBE0's charges and bond orders, in the DFT code (24 atoms): 173 s on 8 vCPUs (AMD EPYC).", "PBE0-D3(BJ) relaxations and vibrations, in the DFT code, 2 runs (11 to 13 atoms): 35 to 335 s each on 4 vCPUs (AMD EPYC).", "single points in four functionals, with PBE0's charges and bond orders, in the DFT code, 2 runs (11 to 13 atoms): 49 to 119 s each on 4 vCPUs (AMD EPYC).", "CCSD(T) in a triple-zeta basis, and MP2 in a quadruple-zeta one, in the DFT code (24 atoms): 29 s on one H200.", "CCSD(T) in a triple-zeta basis, and MP2 in a quadruple-zeta one, in the DFT code (13 atoms): 446 s on 16 vCPUs (AMD EPYC).", "CCSD(T) in a triple-zeta basis, and MP2 in a quadruple-zeta one, in the DFT code (11 atoms): 95 s on 8 vCPUs (AMD EPYC).", "PBE0-D3(BJ) single points of the two unrelaxed fragments, in the DFT code (13 atoms): 11 s on 8 vCPUs (AMD EPYC)."]}